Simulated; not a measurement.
{"formula": "FeNiIr", "space_group": "Imm2", "property": "Bader charges", "method": {"name": "r²SCAN, with Bader's analysis of the density", "program": "our DFT code", "known_error": "In our tests on over 100 crystals, our DFT code's and VASP's mean charges of an element differed by 0.01 e in the median, and by about 0.3 e at most, in perchlorates, where our DFT code's match a calculation with all the electrons."}, "notes": ["A Bader charge is not an oxidation state: in a salt it's usually smaller, and in an alloy it also counts how the atoms share the space.", "Our own script averages the atoms' charges, and gives any maximum of the density on a bond between two like atoms of a non-metal or metalloid to those atoms.", "Electrons between the atoms, as in an electride, count as an atom's unless the density has a maximum there.", "The values leave out spin–orbit coupling.", "The remaining notes are on the crystal's structure and ground state.", "r²SCAN puts the magnetic metals Cr, Fe and Co too low in energy beside many of their compounds, so one that has been made can seem unstable, most of all where that element is among its competing phases.", "A non-collinear magnetic order, of which none was calculated, may be lower.", "r²SCAN can give a metal moments that are too large, or that the real one lacks, and can choose the wrong order."], "caution": "The crystal's structure or ground state is in some doubt; see the notes after the results.", "values": {"mean_charges_e": {"Fe": 0.64, "Ni": 0.06, "Ir": -0.7}, "mean_basin_volumes_Å3": {"Fe": 9.8, "Ni": 10.6, "Ir": 16.7}}, "structure": {"cell": {"a": 2.682, "b": 3.562, "c": 7.774}, "sites": [["Fe", "2a", 0, 0, 0], ["Ni", "2a", 0, 0, 0.3328], ["Ir", "2a", 0, 0, 0.6658]], "relaxed_in": "r²SCAN", "starting_structure": "a calculated one from the Alexandria database"}, "ground_state": {"method": "r²SCAN", "program": "our DFT code", "energy_above_hull_meV_per_atom": 118, "magnetic_order": "antiferromagnetic"}, "notes_on_the_results": {"notes": ["The remaining notes are on the crystal's structure and ground state.", "In its magnetic order, a distortion strains the crystal by up to 0.2% and shifts atoms by up to 0.03 Å, which is averaged out in the structure that is given."]}, "run_times": {"this_property": ["Our DFT code, r²SCAN single point with Bader charges (12 atoms, 1,920 k-points, spin-polarised): 3.3 min on 16 vCPUs (AMD EPYC)."]}}